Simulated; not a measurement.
{"formula": "Sr3MgTc2O9", "space_group": "P-3m1", "property": "relaxed structure and formation energy", "method": {"name": "r²SCAN", "program": "dft", "known_error": "On oxides and halides in our tests, it missed measured formation enthalpies by 0.07 eV per atom and volumes by 1% on average. Its competing phases and elements may have used any of our builds. Put on one zero, their energies agreed within 0.13 meV per atom in nine of ten, but about one magnetic run in fifty ended in another state."}, "notes": ["A learned potential took the relaxation's first steps, and DFT finished it. No distortion of lower symmetry was looked for, except any that an order of spins or orbitals brings, so the crystal may be unstable against one.", "The hull is built from a list of measured and predicted phases of these elements, in the same method. Most of those were relaxed by a learned potential and then loosely by DFT, which in a few left the potential's cell as it was.", "In our tests the cohesive energies of 22 transition metals missed by 0.4 eV per atom on average, and a compound carries its elements' errors in proportion.", "The density takes Tc's mass number as 98.", "A label such as Sr1 counts that element's sites, in the structure's order.", "The formation energy is relative to fcc Sr (ferromagnetic in r²SCAN, unlike the real metal; the moments lower that metal by about 8 meV per Sr atom), hcp Mg, hcp Tc and O₂ molecules.", "Our list of phases has no other structure of this formula, so none was compared.", "Technetium has no stable isotope, so this crystal is radioactive.", "Its gap is called direct or indirect in the zone of the magnetic cell, which is twice as large as the crystal's primitive cell and folds its bands.", "r²SCAN can choose the wrong magnetic order, or give one to a crystal that really has none."], "caution": "Some of these results are doubtful; see the notes after them.", "values": {"formation_energy_eV_per_atom": -2.558, "energy_above_hull_meV_per_atom": 0, "cohesive_energy_eV_per_atom": 5.57, "band_gap_eV": 0.07, "gap_is_direct": false, "least_direct_gap_eV": 0.08, "density_g_per_cm3": 5.67, "volume_Å3_per_atom": 12.24, "magnetic_order": "antiferromagnetic", "kind_of_order_is_decided_in_this_method": false, "net_moment_μB_per_formula_unit": 0.0, "dimensions_of_bonding": 3, "is_polar": false, "nearest_neighbours_Å": {"Tc–O": 1.9, "Mg–O": 2.03, "Sr–O": 2.75}, "neighbours": {"Sr1": "12 O (6 at 2.78 and 6 at 2.79 Å) [SrO₁₂ cuboctahedron]", "Sr2": "12 O (3 at 2.75, 6 at 2.79 and 3 at 2.84 Å) [SrO₁₂ cuboctahedron]", "Mg": "6 O at 2.03 Å [MgO₆ octahedron]", "Tc": "6 O (3 at 1.90 and 3 at 1.98 Å) [TcO₆ octahedron]", "O1": "2 Tc at 1.98 Å (180° apart) and 4 Sr (2 at 2.79 and 2 at 2.84 Å)", "O2": "1 Tc at 1.90 Å, 1 Mg at 2.03 Å and 4 Sr (1 at 2.75, 1 at 2.78 and 2 at 2.79 Å)"}, "shortest_distances_of_other_pairs_Å": {"Sr–Tc": 3.34, "Sr–Mg": 3.39, "Sr–Sr": 3.87, "Mg–Tc": 3.93, "Tc–Tc": 3.96}, "lowest_mixture_of_other_formulas": [{"formula": "Sr2MgTcO6", "space_group": "C2/m", "share_of_atoms": 0.667, "formation_energy_eV_per_atom": -2.615, "structure_is_from": "Alexandria"}, {"formula": "SrTcO3", "space_group": "Imma", "share_of_atoms": 0.333, "formation_energy_eV_per_atom": -2.427, "structure_is_from": "the Materials Project"}], "energy_above_that_mixture_meV_per_atom": -6}, "structure": {"cell": {"a": 5.57, "c": 6.835}, "sites": [["Sr", "1a", 0, 0, 0], ["Sr", "2d", "1/3", "2/3", 0.3424], ["Mg", "1b", 0, 0, 0.5], ["Tc", "2d", "1/3", "2/3", 0.8306], ["O", "3e", 0.5, 0, 0], ["O", "6i", 0.171, 0.829, 0.6733]], "relaxed_in": "r²SCAN", "before_relaxation": {"source": "a calculated one from the Alexandria database", "space_group": "P-3m1", "cell": {"a": 5.621, "c": 6.893}, "sites": [["Sr", "1a", 0, 0, 0], ["Sr", "2d", "1/3", "2/3", 0.3504], ["Mg", "1b", 0, 0, 0.5], ["Tc", "2d", "1/3", "2/3", 0.8368], ["O", "3e", 0.5, 0, 0], ["O", "6i", 0.1709, 0.8291, 0.6741]]}}, "notes_on_the_results": {"notes": ["Through its 12 O, Sr1 shares faces with 6 Sr, 2 Mg and 6 Tc, and corners with 12 Sr. Through its 12 O, Sr2 shares faces with 6 Sr, 3 Mg and 5 Tc, and corners with 12 Sr. Through its 6 O, Mg shares faces with 8 Sr, and corners with 6 Tc. Through its 6 O, Tc shares faces with 8 Sr, and corners with 3 Mg and 3 Tc (Tc–O–Tc 180°).", "The relaxed crystal is itself among the listed phases, one from Alexandria.", "The magnetic order is in doubt, since the runs that ranked the orders may have filled the orbitals differently.", "In its magnetic order, a distortion strains the crystal by up to 1.7% and shifts atoms by up to 0.02 Å, which is averaged out in the structure that is given. Before that averaging, Tc has 6 O at 1.87 to 2.00 Å.", "Without a U, the gap in r²SCAN of a compound with moments on an open d shell can be several times too narrow."]}, "run_times": {"relaxation_and_ground_state": ["The learned potential PET-MAD, first guess at the structure, which DFT may not use (15 atoms): 13 s on 4 vCPUs (Intel Xeon).", "r²SCAN single point, 5 runs (15 atoms): from 7 s (144 k-points, light settings) to 16 s (144 k-points, spin-polarised, light settings) on 4 vCPUs (AMD EPYC), summing to 57 s.", "r²SCAN single point, 12 runs (spin-polarised): from 7 s (30 atoms, 72 k-points, light settings) to 79 s (30 atoms, 432 k-points) on 16 vCPUs (Intel Xeon), summing to 4.8 min.", "r²SCAN relaxation, 9 runs (spin-polarised): from 17 s (15 atoms, 288 k-points, 5 steps) to 50 s (30 atoms, 120 k-points, 7 steps) on 16 vCPUs (Intel Xeon), summing to 4.7 min.", "r²SCAN single point with band energies, 3 runs (30 atoms, 432 k-points, spin-polarised): from 57 s (bands at 15 k-points) to 2.4 min (bands at 166 k-points) on 16 vCPUs (Intel Xeon), summing to 4.6 min.", "Together these used 3.9 vCPU-hours."]}}